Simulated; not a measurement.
{"formula": "LaFeHf2N4", "space_group": "Cmcm", "property": "Bader charges", "method": {"name": "r²SCAN, with Bader's analysis of the density", "program": "our DFT code", "known_error": "In our tests on over 100 crystals, our DFT code's and VASP's mean charges of an element differed by 0.01 e in the median, and by about 0.3 e at most, in perchlorates, where our DFT code's match a calculation with all the electrons."}, "notes": ["Sites are numbered by element in the order of the structure's list, and are given only where an element's atoms differ by 0.05 e or more.", "A Bader charge is not an oxidation state: in a salt it's usually smaller, and in an alloy it also counts how the atoms share the space.", "Our own script averages the atoms' charges, and gives any maximum of the density on a bond between two like atoms of a non-metal or metalloid to those atoms.", "Electrons between the atoms, as in an electride, count as an atom's unless the density has a maximum there.", "The values leave out spin–orbit coupling.", "The remaining notes are on the crystal's structure and ground state.", "r²SCAN can give a metal moments that are too large, or that the real one lacks, and can choose the wrong order.", "r²SCAN puts the magnetic metals Cr, Fe and Co too low in energy beside many of their compounds, so this crystal's energy above the hull may be too high."], "caution": "The crystal's structure or ground state is in some doubt; see the notes after the results.", "values": {"mean_charges_e": {"La": 1.77, "Fe": 0.8, "Hf": 2.28, "N": -1.78}, "charges_of_unlike_sites_e": {"N1": -1.87, "N2": -1.7, "N3": -1.79}, "mean_basin_volumes_Å3": {"La": 18.1, "Fe": 9.5, "Hf": 10.9, "N": 13.0}}, "structure": {"cell": {"a": 3.288, "b": 11.053, "c": 11.155}, "sites": [["La", "4c", 0, 0.1021, 0.25], ["Fe", "4c", 0, 0.8403, 0.25], ["Hf", "8f", 0, 0.3659, 0.0526], ["N", "4a", 0, 0, 0], ["N", "4c", 0, 0.4366, 0.25], ["N", "8f", 0, 0.2624, 0.6081]], "relaxed_in": "r²SCAN", "starting_structure": "a calculated one from the Alexandria database"}, "ground_state": {"method": "r²SCAN", "program": "our DFT code", "energy_above_hull_meV_per_atom": 85, "magnetic_order": "antiferromagnetic"}, "notes_on_the_results": {"notes": ["The remaining notes are on the crystal's structure and ground state.", "In its magnetic order, a distortion strains the crystal by up to 0.2% and shifts atoms by up to 0.02 Å, which is averaged out in the structure that is given.", "The ground state's bands, in r²SCAN, touch or overlap only slightly, and that functional can close a real gap."]}, "run_times": {"this_property": ["Our DFT code, r²SCAN single point with Bader charges (32 atoms, 320 k-points, spin-polarised): 3.4 min on 16 vCPUs (Intel Xeon)."]}}